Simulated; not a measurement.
{"formula": "C18H20N4", "space_group": "P-1", "property": "spin–orbit splittings at the band edges", "method": {"name": "r²SCAN with spin–orbit coupling", "program": "dft", "known_error": "In our tests on 11 semiconductors with no atom heavier than tellurium, r²SCAN's split-off energies were typically 5% under the measured ones (in Carrier and Wei, arXiv:cond-mat/0403409), while its gaps are usually too narrow, and its spin splittings have had only one test against measurement (Sakano et al., arXiv:1205.3005)."}, "notes": ["The bands, and so the gap, were made self-consistent with spin–orbit coupling, with no atom moved.", "The crystal has an inversion, which with time reversal keeps every level twofold, so no band's spins are split.", "Coordinates of k are in the reciprocal axes of the conventional cell.", "The remaining notes are on the crystal's structure and ground state.", "In a crystal of molecules, the gap in r²SCAN+rVV10 was typically 35 to 45% narrower than by G₀W₀ in our tests."], "values": {"r²SCAN_gap_without_the_coupling_eV": 3.12, "r²SCAN_gap_with_the_coupling_eV": 3.12, "valence_top_at": "near k = (0.17, −0.17, 0)", "conduction_bottom_at": "Γ", "valence_spin_splitting_meV": 0, "valence_spin_splitting_coefficient_α_eV_Å": 0, "conduction_spin_splitting_meV": 0, "conduction_spin_splitting_coefficient_α_eV_Å": 0}, "structure": {"cell": {"a": 5.529, "b": 8.239, "c": 8.733, "alpha": 72.75, "beta": 75.86, "gamma": 85.79}, "sites": [["C", "2i", 0.0149, 0.2945, 0.0117], ["C", "2i", 0.0714, 0.104, 0.2657], ["C", "2i", 0.1404, 0.2516, 0.1373], ["C", "2i", 0.1235, 0.9921, 0.7365], ["C", "2i", 0.1797, 0.809, 0.9795], ["C", "2i", 0.3074, 0.6332, 0.5003], ["C", "2i", 0.3253, 0.7666, 0.1063], ["C", "2i", 0.4476, 0.5972, 0.3396], ["C", "2i", 0.4677, 0.5883, 0.6263], ["H", "2i", 0.0612, 0.4065, 0.9074], ["H", "2i", 0.1683, 0.0635, 0.3646], ["H", "2i", 0.1802, 0.1094, 0.6389], ["H", "2i", 0.134, 0.5594, 0.5503], ["H", "2i", 0.2878, 0.332, 0.1361], ["H", "2i", 0.255, 0.7676, 0.4742], ["H", "2i", 0.365, 0.613, 0.7414], ["H", "2i", 0.3645, 0.332, 0.4186], ["H", "2i", 0.3868, 0.3198, 0.7122], ["H", "2i", 0.4693, 0.8588, 0.0906], ["N", "2i", 0.2497, 0.9504, 0.8548], ["N", "2i", 0.2871, 0.6299, 0.2248]], "relaxed_in": "r²SCAN+rVV10", "starting_structure": "a measured one from the Crystallography Open Database"}, "ground_state": {"method": "r²SCAN+rVV10", "program": "dft", "energy_above_hull_meV_per_atom": 184, "magnetic_order": "none"}, "notes_on_the_results": {"notes": ["Without the coupling, neither edge is a threefold level that lies clear of the other bands, so no split-off energy is given.", "The remaining notes are on the crystal's structure and ground state.", "Its volume ends 7% smaller than in the measured structure from which it began. The calculation leaves out thermal and zero-point expansion."]}, "run_times": {"this_property": ["r²SCAN single point, 2 runs (42 atoms): 5 s (36 k-points) and 14 s (112 k-points) on 16 vCPUs (AMD EPYC).", "r²SCAN single point with band energies, 2 runs (42 atoms, 36 k-points): 9 s (bands at 22 k-points) and 11 s (bands at 112 k-points) on 16 vCPUs (AMD EPYC).", "r²SCAN+SOC single point with band energies (42 atoms, 36 k-points, with a search for the band edges over many further k-points): 19 s on 16 vCPUs (AMD EPYC).", "Together these used 15 vCPU-minutes."]}}